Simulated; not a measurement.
{"formula": "Sc2MgHf", "space_group": "R3m", "property": "plasma frequency and Fermi velocity", "method": {"name": "r²SCAN", "program": "The DFT code and BoltzTraP2 26.3.1", "known_error": "In our tests on 28 metals, its plasma frequencies missed the measured ones by 13% in the median and were mostly too high, most of all in the magnets Fe and FeSn, at 1.7 and 2.6 times the measured."}, "notes": ["BoltzTraP2 interpolated the bands from 728 irreducible k-points. The sums over the Fermi surface are at 300 K, without spin–orbit coupling. The plasma frequency is Drude's, unscreened. All electrons are taken to have one mean free path λ, which isn't calculated. Correlations that make electrons heavier are left out.", "These are the figures of the magnetic order that is given, and can change much with that order."], "caution": "The crystal's structure or ground state is in some doubt; see the notes after the results.", "structure": {"cell": {"a": 3.222, "c": 31.744}, "sites": [["Sc", "3a", 0, 0, 0], ["Sc", "3a", 0, 0, 0.1741], ["Mg", "3a", 0, 0, 0.4207], ["Hf", "3a", 0, 0, 0.5866]], "relaxed_in": "r²SCAN", "starting_structure": "a calculated one from the Alexandria database"}, "values": {"plasma_frequency_eV": 2.28, "rms_fermi_velocity_1e5_m_per_s": 2.15, "resistivity_times_mean_free_path_1e-16_ohm_m2": 23.0, "lowest_plasma_frequency_eV": 1.14, "highest_plasma_frequency_eV": 2.67, "resistivity_times_mean_free_path_along_best_axis_1e-16_ohm_m2": 17.4, "resistivity_times_mean_free_path_along_worst_axis_1e-16_ohm_m2": 64.7}, "ground_state": {"method": "r²SCAN", "program": "dft", "energy_above_hull_meV_per_atom": 69, "magnetic_order": "antiferromagnetic", "kind_of_order_is_decided_in_this_method": false}, "notes_on_the_results": {"notes": ["The plasma frequency is 2.67 eV in the ab plane and 1.14 along c, with a root mean square of 2.28. On their own k-mesh, these sums have 1.02 states per eV and atom at the Fermi level.", "The resistivity times λ is 17.4 × 10⁻¹⁶ Ω m² in the ab plane and 64.7 along c, with a harmonic mean of 23.0.", "The remaining notes are on the crystal's structure and ground state.", "Another structure of this formula, one from OQMD in space group P4/mmm, lies 65 meV per atom below the crystal.", "The magnetic order is undecided, since the lowest states are too close to rank with confidence. DFT often gives a metal weak moments that the real one lacks, so this one's may not be real."]}, "run_times": {"this_property": ["r²SCAN single point with band energies, 7 runs (8 atoms, 1,323 k-points, spin-polarised): from 60 s (bands at 132 k-points) to 2.1 min (bands at 320 k-points) on 16 vCPUs (Intel Xeon), summing to 11 min.", "BoltzTraP2, band interpolation and Boltzmann transport, 4 runs (8 atoms, 16 bands): from 6 s (132 irreducible k-points) to 10 s (728 irreducible k-points) on 4 vCPUs (AMD EPYC), summing to 31 s.", "Together these used 3.0 vCPU-hours."]}}